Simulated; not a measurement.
{"formula": "Y3Ga5O12", "space_group": "Ia-3d", "property": "surface energy and band edges", "of": {"face": "(1 1 0)", "termination": "half a plane of Ga, with O at 0.24 Å beneath it as cut"}, "method": {"name": "r²SCAN on a slab, with HSE06 for the band edges that are marked so", "program": "dft", "known_error": "In our tests on ten faces, ionisation energies were on average 0.4 eV off in HSE06 and 0.8 in r²SCAN, and up to 1.1 and 1.7 too low (MgO), and seven faces' affinities 0.3 and 0.4 eV off on average, and up to 0.9 and 1.2; the surface energy is untested."}, "notes": ["The band edges are the crystal's own, and leave out the face's states in the gap.", "The cut leaves half of one plane on each side, and a face that ends in a whole plane can have very different values.", "The cut breaks 15.0 Ga–O (1.84 to 1.99 Å) and 7.5 Y–O (2.34 to 2.44 Å) bonds per nm², for the two new faces together.", "The slab is bare and stoichiometric. A learned potential (PET-OMat) chose its cut and starting positions, from which r²SCAN relaxed it, with its middle held. A reconstruction may have been missed.", "The remaining notes are on the crystal's structure and ground state.", "The gap in r²SCAN is typically 20 to 30% too narrow, by our tests."], "caution": "Some of these results are doubtful; see the notes after them.", "values": {"surface_energy_J_per_m2": 2.0, "ionisation_energy_eV": 7.2, "electron_affinity_eV": 2.93, "ionisation_energy_hse06_eV": 7.95, "electron_affinity_hse06_eV": 2.6, "gap_at_face_eV": 2.66, "filled_surface_states_above_valence_top_eV": 1.19, "empty_surface_states_below_conduction_bottom_eV": 0.42, "tensile_surface_stress_averaged_over_directions_N_per_m": 0.0, "outer_atoms_move_out_from_slab_middle_A": {"Ga": {"least": -1.5, "greatest": -0.3}}}, "structure": {"cell": {"a": 12.282}, "sites": [["Y", "24c", 0.125, 0, 0.25], ["Ga", "16a", 0, 0, 0], ["Ga", "24d", 0.375, 0, 0.25], ["O", "96h", 0.0276, 0.0552, 0.6499]], "relaxed_in": "r²SCAN", "starting_structure": "a measured one from the Crystallography Open Database", "slab": {"atoms": 240, "thickness_A": 26.1, "surface_cell": {"a": 10.64, "b": 10.64, "gamma": 109.5}}}, "ground_state": {"method": "r²SCAN", "program": "dft", "energy_above_hull_meV_per_atom": 0, "magnetic_order": "none"}, "notes_on_the_results": {"notes": ["Relaxing forms new Ga–O bonds of 1.87 Å in place of severed ones.", "It moves O atoms by up to 2.1 Å, so the values are of a face that has rearranged, and may no longer end as it was cut.", "The surface stress isn't converged with thickness: a thinner slab gives -0.3 N/m.", "Another cut of this face, which the learned potential puts about as low or lower, wasn't calculated to the end or failed a check."]}, "run_times": {"this_property": ["The learned potential PET-OMat, first guess at the structure, which DFT may not use (80 atoms): 8 s on 4 vCPUs (Intel Xeon).", "The learned potential PET-OMat, screening and relaxations of candidate slabs, 4 runs: from 9 s (at most 128 atoms) to 5.9 min (at most 200 atoms, 1 face) on 16 vCPUs (AMD EPYC), summing to 12 min.", "r²SCAN single point, 9 runs (cell with vacuum): from 28 s (160 atoms, 1 k-point) to 15 min (240 atoms, 36 k-points) on 16 vCPUs (AMD EPYC), summing to 42 min.", "r²SCAN single point (80 atoms, 288 k-points): 7 s on one H100 GPU.", "r²SCAN single point (240 atoms, 36 k-points, cell with vacuum): 21 min on 32 vCPUs (Intel Xeon).", "r²SCAN single point, 3 runs: from 28 s (80 atoms, 12 k-points) to 5.3 min (160 atoms, 4 k-points, cell with vacuum) on 4 vCPUs (Intel Xeon), summing to 6.8 min.", "r²SCAN single point (80 atoms, 275 k-points): 6 s on one H100 GPU.", "r²SCAN single point (160 atoms, 4 k-points, cell with vacuum): 79 s on 16 vCPUs (AMD EPYC).", "r²SCAN relaxation in a fixed cell, 2 runs (160 atoms, 4 k-points, cell with vacuum): 2.5 min (9 steps) and 9.1 min (14 steps) on 16 vCPUs.", "r²SCAN relaxation in a fixed cell, 2 runs (240 atoms, 4 k-points, cell with vacuum): 3.7 min (9 steps) and 4.0 min (7 steps) on 16 vCPUs (AMD EPYC).", "r²SCAN single point with band energies, 2 runs (240 atoms, 4 k-points, bands at 14 k-points, cell with vacuum): 6.3 to 8.0 min each on 16 vCPUs (AMD EPYC).", "r²SCAN single point with band energies (80 atoms, 2×2×2 k-mesh, bands at 1 k-point): 24 s on 4 vCPUs (AMD EPYC).", "HSE06 single point (80 atoms, 2×2×2 k-mesh): 24 s on 32 vCPUs (AMD EPYC).", "HSE06 single point, 2 runs (160 atoms, cell with vacuum): 2.0 min (1 k-point) and 9.3 min (4 k-points) on 16 vCPUs (AMD EPYC).", "Together these used 38 vCPU-hours and 14 s of an H100.", "These runs were for 4 cuts of its faces together."]}}